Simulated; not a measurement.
{"title": "Ti dissolved in β-W", "series": ["Guests in β-W, on the host's site", "Ti in elemental metals, on the host's site"], "method": "Plane-wave PAW DFT in our DFT code, in a neutral periodic cell of the ideal crystal, of fixed size, at 0 K, with no zero-point energy or spin–orbit coupling. The learned potential PET-OMat-S 1.0 proposed starting structures, and gives none of the values. r²SCAN relaxed them with quicker settings: a 2×2×2 k-mesh, a smearing of 0.2 eV, coarser grids, larger cores for a host's late metals, and plane waves that fade out around 390 eV. r²SCAN's energies are single points at those structures, on a 5×5×5 mesh (interpolated from a coarser one) with that cutoff at 390 eV and a search for lower electronic and magnetic states, and are extrapolated from a smearing of 0.1 eV to none. PBEsol, RPBE and optB86b-vdW gave single points on the coarse mesh, with spin only where r²SCAN has moments and with those structures stretched to each one's own lattice, and take r²SCAN's correction for the mesh.", "definitions": "A solution energy is that of putting one guest atom in the crystal, and is positive where that costs energy. The guest comes from hexagonal close-packed Ti. A removed host atom joins the host. A relaxation volume is by how much the defect would swell a free crystal, from the cell's pressure. The strain energy is roughly what that swelling would take off the solution energy, and hasn't been taken off. A route's highest saddle includes the making of any vacancy, and so is its activation energy in equilibrium, along its easiest direction. Routes and sites that aren't listed aren't compared, and may be lower.", "known_errors": "These solution energies haven't been checked against measurements. In metals, solutes' activation energies by vacancies were on average 6% off the measured ones, and their differences 74%. That misses our mark for the differences. In tests, a final mesh 1.6 times as dense moved 9 solution energies by 0.03 eV on average (0.9% of their size, and 0.06 eV at most). Cells of twice the size moved 15 solution energies by 0.05 eV on average (1.4% of their size, and 0.19 eV at most). VASP in our DFT code's place moved 9 solution energies by 0.01 eV on average (0.3% of their size, and 0.03 eV at most).", "host": {"name": "β-W", "structure": "A15 (the β phase)", "space_group": "Pm-3n (223)", "r²SCAN lattice constants, Å": [5.054, 5.054, 5.054], "r²SCAN bulk modulus, GPa": 314, "supercell": "128 sites, at least 14.29 Å from their images"}, "sites": {"on the W site": {"solution energy, eV": {"r²SCAN": -0.45, "PBEsol": -0.44, "RPBE": -0.4, "optB86b-vdW": -0.46}, "agreement": "r²SCAN, PBEsol, RPBE and optB86b-vdW put it from -0.46 to -0.40 eV, a spread of 13% of r²SCAN's value.", "in r²SCAN": {"guest's nearest atoms' distances, Å": {"W": [2.52, 2.52, 2.83, 2.83, 2.83, 2.83, 3.09, 3.09, 3.09, 3.09, 3.09, 3.09, 3.09, 3.09]}, "guest's Bader charge, e": 1.29, "guest's Bader volume, Å³": 9.5, "guest's moment, μB": 0.0, "relaxation volume, Å³": -0.3, "those distances in the perfect crystal, Å": {"W": [2.53, 2.53, 2.83, 2.83, 2.83, 2.83, 3.09, 3.09, 3.09, 3.09, 3.09, 3.09, 3.09, 3.09]}, "guest's distance from the site, Å": 0.0, "largest move of a host atom, Å": 0.02, "strain energy of the fixed cell, eV": 0.0, "atoms around the guest (x y z from it, Å)": "W -2.52 0.00 0.00; W 2.52 0.00 0.00; W 1.27 -2.54 0.00; W 1.27 2.54 0.00; W -1.27 0.00 -2.54; W -1.27 0.00 2.54; W -1.26 -2.52 1.26; W -1.26 -2.52 -1.26; W -1.26 2.52 -1.26; W -1.26 2.52 1.26; W 1.26 -1.26 -2.52; W 1.26 1.26 -2.52; W 1.26 1.26 2.52; W 1.26 -1.26 2.52", "each Wyckoff site's energy over the lowest, with the quicker settings, eV": [["2a", 0.35], ["6c", 0.0]]}}}, "compared": {"each route's highest saddle over the guest on its lowest site, eV": {"by vacancies": {"r²SCAN": 6.85, "PBEsol": 6.63, "RPBE": 6.35, "optB86b-vdW": 6.44}}}, "run_times": ["r²SCAN relaxation of the perfect supercell, in our DFT code (128 atoms): 149 s on 16 vCPUs (AMD EPYC).", "r²SCAN single points at the full cutoff, on the fine mesh with a search for lower electronic states, and on the coarse mesh, in our DFT code, 2 runs (128 atoms): 1,585 to 2,578 s each on 16 vCPUs (AMD EPYC, Intel Xeon).", "single points in PBEsol, RPBE, optB86b-vdW, in our DFT code, 2 runs (128 atoms): 244 to 723 s each on 8 vCPUs (AMD EPYC, Intel Xeon).", "relaxations of a reference crystal or molecule in each functional, in our DFT code, 6 runs (1 to 8 atoms): 4 to 27 s each on 8 vCPUs (AMD EPYC, Intel Xeon).", "a search for single sites' forms with the learned potential PET-OMat-S 1.0, which only proposes structures (128 atoms): 110 s on 4 vCPUs (AMD EPYC).", "r²SCAN relaxations of one site, in our DFT code (128 atoms): 785 s on 8 vCPUs (AMD EPYC)."]}